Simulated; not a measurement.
{"formula": "AgInW2O8", "space_group": "P2/c", "property": "point defect", "of": {"defect": "Tm on Ag's site"}, "method": {"name": "DD-RSH-CAM supercell at one k-point, with the atoms held where r²SCAN left them after a search in PBEsol, and corrected for its size, with the 4f electrons of Tm held in the core, as many as Tm³⁺ has", "program": "VASP 6.6.1, with our DFT code for the band gap and the permittivities, and pydefect 0.10.1 for the correction", "known_error": "This sort of defect wasn't checked systematically, but donors' levels deeper than 0.1 eV were 0.4 eV from measured ones on average, and anion vacancies' 0.2 eV; any level at which the 4f shell of Tm gains or loses an electron is missing, and so is any charge that needs one."}, "notes": ["Charges from +2 to 0 were calculated, in a supercell of 96 atoms whose images lie 11.6 Å apart. There, at one mean-value k-point, away from Γ, VASP relaxed ten defect structures with PBEsol, and then, with r²SCAN, the best at each charge that the defect held. A relaxation stops, often at its first step in the second functional, once it is predicted to gain under 4 meV more in the first or 8 meV in the second, and that gain is counted. One that runs out of steps may have up to 50 meV left. The size correction (after Kumagai and Oba) uses a static permittivity of 11.0 to 17.4 by axis.", "The 4f electrons of Tm are held in the core, so any band edge, level or trapping that they would bring is left out.", "Only the nearest neighbours are listed, so longer bonds may be left out.", "The remaining notes are on the crystal's structure and ground state.", "r²SCAN puts Cu's and Ag's filled d levels too high, so such a compound's gap is typically 0.8 to 1.5 eV too narrow, and can close."], "caution": "Some of these results are doubtful; see the notes after them.", "values": {"host_band_gap_eV": 4.71, "stable_charges": [2, 1, 0], "further_charges_may_be_stable": true, "transition_levels": [{"charges": "+2/+1", "above_valence_band_eV": 3.2, "below_conduction_band_eV": 1.51}, {"charges": "+1/0", "above_valence_band_eV": null, "below_conduction_band_eV": null}]}, "structure": {"cell": {"a": 10.271, "b": 5.84, "c": 5.039, "beta": 90.84}, "sites": [["Ag", "2e", 0, 0.186, 0.25], ["In", "2f", 0.5, 0.1858, 0.25], ["W", "4g", 0.2597, 0.3223, 0.7549], ["O", "4g", 0.1476, 0.1319, 0.6197], ["O", "4g", 0.1714, 0.4051, 0.0622], ["O", "4g", 0.369, 0.3961, 0.4514], ["O", "4g", 0.3847, 0.1234, 0.8963]], "relaxed_in": "r²SCAN", "starting_structure": "a calculated one from the Materials Project"}, "ground_state": {"method": "r²SCAN", "program": "our DFT code", "energy_above_hull_meV_per_atom": 0, "magnetic_order": "none"}, "notes_on_the_results": {"notes": ["VASP then ran DD-RSH-CAM on two of the defect's structures and on the perfect cell, with the atoms held. Those are the states that were stable in r²SCAN or might become so, and the hybrid hasn't tested any other charge. The valence-band top is the perfect cell's highest level, moved by r²SCAN's step from its k-point to the true top, and the gap of 4.7 eV is DD-RSH-CAM's by our DFT code. These values leave out spin–orbit coupling, which narrows the ground state's gap by 0.08 eV. DD-RSH-CAM's share of exact exchange falls from 100% at short range to 20% at long range, which is the inverse of the crystal's electronic permittivity, and is half way between at 0.3 Å. Where a band edge is made of d levels whose shell isn't full, DD-RSH-CAM's gap can be far too wide: by 1 to 3 eV in the monoxides from MnO to NiO (Liu et al., 2020, J. Phys.: Condens. Matter 32, 015502). In our tests it is 0.7 eV too wide in TiO₂, whose shell is empty, and in LiCoO₂, whose cobalt has no moment, it is 6.5 eV where HSE06 gives 4.2.", "As the Fermi level rises through the gap, the defect's charge goes from +2 to +1, then 0. (+2/+1) lies 3.20 eV above the valence-band top and 1.51 eV below the conduction-band bottom. (+1/0) isn't settled: at a charge of 0, a further electron may well be held like the one before it, but this method can't show by how much. It isn't known whether the defect can turn negative.", "Counting from the valence-band top, the study from r²SCAN's energies, in HSE06's gap of 3.5 eV, has (+2/+1) at 2.51 eV; (+1/0) not settled. That puts (+2/+1) 1.01 eV below HSE06's conduction-band bottom. That study's energy at a charge of +1 isn't plain r²SCAN's, whose self-interaction tends to spread a carrier. The trapped electron's energy is taken from its orbital, as calculated in the same structure without that carrier.", "At a charge of +2, it has 6 O at 2.25 to 2.29 Å, where Ag had 6 O at 2.38 to 2.49 Å. At a charge of +1, with one unpaired electron and 77% of the atoms' spin on one W, it has 6 O at 2.19 to 2.36 Å, where Ag had 6 O at 2.38 to 2.49 Å.", "At a charge of +1, DD-RSH-CAM leaves a force of 1.0 eV/Å, net of any in the perfect cell, on an atom, so that state might gain up to some tenths of an eV by relaxing. With self-interaction taken out, the study in r²SCAN traps an electron 1.01 eV from the conduction-band bottom, at a charge of +1. Methods can differ by half an eV or more on such a carrier, even on one structure.", "Another form of this crystal is 3 meV per atom lower, so this one may be unstable to a distortion that this supercell can't hold."]}, "run_times": {"this_property": ["Our DFT code, r²SCAN DFPT permittivity and Born charges with their ground state (24 atoms, 48 k-points, further k-points of its own for the field's response): 35 s on 16 vCPUs (AMD EPYC).", "Our DFT code, RPA@r²SCAN dielectric matrix at one q-point with its ground state (24 atoms, 2 k-points, 1,261 empty bands, 150 eV screening cutoff): 39 s on 16 vCPUs (AMD EPYC).", "Our DFT code, DD-RSH-CAM single point (24 atoms, 36 k-points): 2.4 min on 16 vCPUs (AMD EPYC).", "Our DFT code, DD-RSH-CAM's screened stand-in single point with band energies (24 atoms, 36 k-points, bands at 6 k-points): 4.5 min on 16 vCPUs (AMD EPYC).", "Our DFT code, r²SCAN single point (24 atoms, 36 k-points): 15 s on 4 vCPUs (AMD EPYC).", "Our DFT code, HSE06 single point with band energies (24 atoms, 36 k-points, bands at 6 k-points): 3.8 min on 16 vCPUs (AMD EPYC).", "Our DFT code, r²SCAN single point with band energies (24 atoms, 64 k-points, bands at 4 k-points): 21 s on 4 vCPUs (AMD EPYC).", "Our DFT code, r²SCAN DFPT Γ-point phonons, permittivity and Born charges with their ground state (24 atoms, 48 k-points, further k-points of its own for the field's response): 87 s on 16 vCPUs (AMD EPYC).", "pydefect, finite-size charge corrections, 15 runs: 2 to 5 s each on 4 vCPUs, summing to 44 s.", "Its runs, timed or not, include those on the perfect crystal, and the semilocal search for the defect's structures."]}}